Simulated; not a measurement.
{"formula": "Hf3CoPd2Zn3", "space_group": "P-62m", "property": "optical response and colour of a metal", "method": {"name": "r²SCAN", "program": "dft", "known_error": "In our tests on 21 metals, its reflectance near 633 nm missed the measured one by 4 percentage points in the median, but by 19 to 28 in copper, TiN and AuAl₂, and in an earlier test by 38 in VN."}, "notes": ["The spectrum is that of independent particles, without local fields or spin–orbit coupling. The free electrons' damping isn't calculated, but taken as 0.1 eV. The transitions between bands are smeared by 0.1 eV, and their lifetimes, which would smooth peaks and dips, are left out.", "A reflectance is a flat surface's at normal incidence, and the colour is that of its mirror reflection in daylight. They and ε are means over polarisations. The film is free-standing and has that mean ε, and the sunlight is AM1.5G. The sphere is far smaller than the wavelength, and a value for a range is a mean over photon energy. The dip is the lowest clear local minimum from 390 to 750 nm, and its place is only rough.", "The lowest plasmon is taken as the first energy at which ε₁ rises through zero with an ε₂ under 2, or under 5 if that zero is sharp. The strongest peak of energy loss can lie far higher. Over 8 eV ε₁ often grazes zero, so the plasmon can be many eV wide, and another zero could have counted. Its energy hasn't been tested against measurement.", "The remaining notes are on the crystal's structure and ground state.", "r²SCAN puts the magnetic metals Cr, Fe and Co too low in energy beside many of their compounds, so one that has been made can seem unstable, most of all where that element is among its competing phases."], "values": {"unscreened_plasma_energy_of_free_electrons_eV": 2.2, "least_unscreened_plasma_energy_over_polarisations_eV": 1.65, "polarisation_of_plasmon_and_onset": "along c", "lowest_plasmon_eV": 12.51, "interband_onset_eV": null, "reflectance_percent": {"450 nm": 49, "550 nm": 48, "633 nm": 52, "650 nm": 54}, "permittivity_at_633_nm": {"ε1": 0.97, "ε2": 18}, "dip_in_reflectance": {"wavelength_nm": 580, "reflectance_percent": 47}, "interband_ε2": {"0.5 eV": 61, "0.75 eV": 37, "1 eV": 29, "1.25 eV": 27, "1.5 eV": 30, "2 eV": 17, "3 eV": 19, "5 eV": 9.3}, "colour_CIELAB": {"L*": 75, "a*": 1, "b*": -1, "C*": 1}, "sunlight_absorbed_by_an_opaque_piece_percent": 46, "daylight_through_a_10_nm_film_percent": 24, "width_of_hyperbolic_range_eV": 0.0, "absorption_of_a_small_sphere_in_water_um2_per_um3": {"400 to 700 nm": 12, "700 to 1350 nm": 3.8}, "mean_interband_ε2_from_800_to_2500_nm": 35}, "structure": {"cell": {"a": 7.308, "c": 3.176}, "sites": [["Hf", "3f", 0.2677, 0, 0], ["Co", "1b", 0, 0, 0.5], ["Pd", "2c", "1/3", "2/3", 0], ["Zn", "3g", 0.6221, 0, 0.5]], "relaxed_in": "r²SCAN", "starting_structure": "a calculated one from the Alexandria database"}, "ground_state": {"method": "r²SCAN", "program": "dft", "energy_above_hull_meV_per_atom": 77, "magnetic_order": "none"}, "notes_on_the_results": {"notes": ["The free electrons' plasma energy is 2.20 eV (1.6 across c and 3.0 along c). The plasmon is given for light polarised along c, where the crystal conducts best. That polarisation's ε₁ first rises through zero at 0.39 eV, but with an ε₂ of 44 that is too damped to count as a plasmon. The lowest zero that is sharp, or has little loss, is the plasmon at 12.51 eV.", "Up to 8 eV, the mean ε₂ of the transitions between bands has local peaks of 63 at 0.6 eV and 34 at 1.6 eV. For light polarised along c, the ε₂ of the transitions between bands is already over 1 at 0.3 eV, the lowest energy that is looked at, so no onset is given. A clear window, in which it stays under 1 just above the plasmon, is looked for only where the plasmon lies under 5 eV.", "At 633 nm, by axis, ε is −0.56 + 18i across c and 4.0 + 19i along c.", "The absorption of a small sphere of it in water has no strong, clear peak between 0.5 and 5 eV, but rises to 57 μm² per μm³ by 5 eV. The sphere's plasmon needs ε₁ near −3.5 and a small ε₂.", "From 1.74 eV to 1.97 eV, ε₁ is negative for one polarisation and positive for another, and that is the widest of several such stretches. But to count as hyperbolic it has to be larger in size than ε₂ in both, and no such range is 0.05 eV wide. Within that stretch it comes nearest at 1.89 eV, where ε is −1.7 + 21i across c and 1.8 + 22i along c."]}, "run_times": {"this_property": ["r²SCAN single point with independent-particle optics (9 atoms, 504 k-points, 160 bands, k·p interpolation between the k-points): 2.4 min on 4 vCPUs (AMD EPYC)."]}}